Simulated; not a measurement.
{"material": "amorphous SiO₂/largely crystalline HfO₂ with an oxide layer of 75% Sr and 25% V", "family": "dipole layers between amorphous silica and largely crystalline hafnia", "design": {"dopant": "V", "codopant": "Sr", "share": 75}, "added_cations_1e14_per_cm2": {"Sr": 5.44, "V": 1.81}, "method": "Learned potentials made this structure. NEP89 quenched the two films, and PET-MAD relaxed them, and then, with every mass set to 25 u, melted the middle of the stack at 5000 K, held it at 3200 K for 4.5 ps, cooled it to 1400 K in 9 ps and then to 100 K, and relaxed it. r²SCAN at 500 eV (PAW, Γ point, dipole correction) then relaxed it for up to 12 steps, towards 0.12 eV/Å. Atoms tagged 0 stayed where the potentials put them, and those tagged 2 moved as one body. The undoped stacks' and crystalline oxides' values were calculated beforehand in the DFT code, with the same PAW files. A threshold shift is the vacuum step of a blank, which is the same stack with a layer of HfO₂, less this stack's.", "check_against_measurements": "This method missed its check: for six elements, differences between mean shifts were 0.32 V off, where 0.25 was allowed and predicting no change gives 0.44. That supports a large change's direction, and not its size. The other quantities are unchecked. Measured with Sr alone, in other stacks: the most negative of five caps of unknown dose (Kirsch et al., Applied Physics Letters, 2008), whose shifts were 0.25 to 0.6 V in size (Sivasubramani et al., VLSI Symposium 2007). No measured shift was compared for V.", "limits": "There is no silicon channel, gate metal or fixed charge, and the layer was put at the interface by hand. The potentials have no explicit long-range electrostatics. PET-MAD's energies favour large dipoles more than r²SCAN's do, so it probably exaggerates differences between layers. The slab's free faces can set its gap. The melt's height is fixed by an assumed volume for each oxide, which the added thickness mostly repeats.", "note": "This is one small glass. Its step scatters from glass to glass by 0.6 to 1.2 V, depending on the layer, so only the mean of many is a prediction. A state's shares are as the DFT code divides it among the atoms, and another division would give other shares.", "zero_of_the_shifts": "The blank only adds HfO₂ to HfO₂, which should shift nothing, yet its vacuum step lies 0.26 ± 0.05 V from that of the stack with no layer, for an unknown cause. So the zero of these shifts is unsure by about that much, and those from the blank were mostly more negative than the measured ones.", "threshold_shift_of_all_cells_V": {"mean": -0.966, "standard_error": 0.083, "cells": 128, "mean_from_the_stack_with_no_layer": -0.702}, "r2SCAN": {"vacuum_step_hafnia_less_silica_eV": -2.411, "slab_gap_eV": 2.33, "highest_filled_state_shares": {"Si": 0.03, "O": 0.95, "Hf": 0.0, "Sr": 0.01, "V": 0.0}, "lowest_empty_state_shares": {"Si": 0.0, "O": 0.26, "Hf": 0.04, "Sr": 0.01, "V": 0.69}, "threshold_shift_V": 0.938, "largest_force_left_eV_per_angstrom": 0.087, "dopants": {"Sr": {"effective_coordination_number": 4.96, "oxygen_bond_angstrom": 2.492, "share_of_its_oxygens_on_Si": 0.42, "share_of_its_oxygens_on_Hf": 0.46}, "V": {"effective_coordination_number": 3.97, "oxygen_bond_angstrom": 1.734, "share_of_its_oxygens_on_Si": 0.0, "share_of_its_oxygens_on_Hf": 0.67}}, "Si_O_Si_bridges": 46, "oxygens_on_one_Si": 5, "O_O_bonds": 0}, "structure_from_the_learned_potentials": {"cell_angstrom": [10.5, 10.5, 29.0], "elements": "Si Si O O O O O Si O O Si O O O Si O O O Si O O Si Si O O O O Si O O O O Si O Si O Si O Si O O O O O Si O Si Si Si O O Si Si O O O O O O Si O O O O O Si O Si Si O Si O O O O Hf O Hf Hf Hf O O O O O O Hf Hf Hf O O O Hf Hf Hf O O O O O Hf O O O O Hf Hf O O Hf O Hf O O O Hf Hf O O O Hf Hf O O Hf O Hf Hf O Hf O Hf O O O O O O O O O O O O O Sr O V O Sr O Sr Sr Sr O O V Sr O O O O O", "tags": "0001110101000000110010010001101100011110110111111000000001011011000101102221221221121121121221121121222211112222121212121211112221221111111122221111111111111111111", "positions_angstrom": [[7.484, 8.54, 6.02], [7.099, 0.85, 6.009], [1.597, 6.34, 5.678], [5.208, 0.525, 11.772], [6.677, 6.593, 11.438], [6.86, 2.345, 10.77], [4.735, 9.194, 8.687], [1.575, 9.164, 11.268], [6.748, 2.186, 5.142], [0.417, 10.399, 11.254], [2.865, 2.581, 6.145], [6.34, 3.605, 7.253], [8.898, 7.745, 6.067], [1.711, 3.65, 5.708], [1.023, 4.974, 6.319], [5.766, 0.5, 6.908], [2.894, 5.22, 12.342], [7.906, 4.353, 11.864], [5.43, 6.338, 5.784], [4.28, 2.982, 5.505], [5.316, 4.368, 12.034], [6.027, 9.98, 8.159], [9.657, 0.68, 7.839], [9.564, 2.471, 11.165], [5.428, 6.012, 7.399], [2.886, 7.628, 7.635], [1.308, 4.886, 7.921], [3.782, 4.015, 11.719], [1.484, 6.124, 10.328], [9.919, 5.189, 6.128], [6.54, 0.218, 9.485], [0.462, 5.798, 12.928], [6.574, 5.019, 8.036], [10.076, 2.051, 8.633], [5.82, 3.424, 5.712], [1.588, 2.581, 10.014], [5.732, 1.28, 10.405], [4.178, 0.554, 14.12], [1.669, 6.247, 11.971], [6.456, 7.503, 5.354], [4.304, 1.647, 9.716], [10.106, 4.54, 9.698], [7.07, 8.876, 7.568], [1.968, 7.862, 12.322], [6.55, 5.032, 11.211], [6.45, 4.774, 9.599], [8.085, 2.685, 11.858], [3.795, 0.902, 12.609], [9.667, 9.556, 10.528], [3.097, 2.569, 7.744], [2.08, 8.963, 5.549], [1.762, 10.338, 6.379], [2.645, 7.499, 6.03], [8.332, 1.097, 7.029], [2.472, 10.2, 7.823], [7.482, 9.965, 5.208], [10.321, 6.966, 8.078], [2.6, 8.868, 10.035], [4.007, 6.961, 5.341], [0.548, 5.748, 9.065], [2.664, 10.289, 12.19], [2.395, 1.121, 5.624], [9.449, 10.061, 8.983], [3.612, 4.045, 10.093], [0.201, 0.15, 6.708], [9.241, 6.435, 6.957], [7.943, 5.784, 7.648], [10.477, 2.924, 9.91], [3.154, 8.936, 8.557], [0.117, 8.206, 10.641], [3.084, 2.7, 9.35], [5.884, 4.93, 5.056], [5.651, 4.217, 21.928], [5.653, 7.718, 21.921], [8.178, 0.724, 22.122], [0.359, 7.925, 19.858], [8.176, 7.722, 22.119], [4.394, 0.717, 23.505], [5.597, 0.561, 19.769], [9.644, 4.22, 23.517], [2.924, 7.714, 22.112], [6.85, 9.399, 20.297], [4.188, 5.965, 20.202], [0.404, 0.73, 21.924], [3.39, 2.91, 16.321], [9.4, 7.54, 18.566], [4.396, 4.215, 23.51], [0.154, 0.745, 19.7], [2.872, 9.654, 18.412], [5.684, 2.469, 23.885], [9.585, 2.432, 19.977], [0.4, 4.218, 21.934], [9.644, 7.721, 23.506], [7.996, 6.122, 18.041], [0.241, 4.042, 19.82], [3.245, 2.463, 23.939], [8.565, 6.378, 16.1], [3.99, 1.086, 18.696], [0.436, 9.472, 23.868], [6.451, 2.714, 16.104], [1.813, 9.468, 22.401], [0.402, 7.716, 21.923], [2.928, 0.72, 22.114], [3.246, 9.465, 23.926], [6.85, 7.801, 18.245], [2.643, 2.479, 18.082], [5.573, 4.412, 19.859], [1.67, 2.476, 20.145], [8.495, 5.976, 23.938], [9.648, 0.721, 23.508], [5.655, 0.728, 21.926], [1.809, 2.468, 22.413], [1.494, 4.256, 18.175], [5.684, 9.468, 23.872], [9.296, 4.731, 18.612], [7.06, 5.97, 22.41], [5.1, 3.951, 16.571], [8.176, 4.221, 22.131], [1.288, 5.953, 20.227], [3.246, 5.97, 23.936], [5.496, 7.633, 19.734], [7.063, 9.472, 22.409], [4.022, 7.698, 14.55], [10.314, 8.081, 14.9], [8.193, 9.462, 18.555], [6.374, 2.507, 20.141], [4.393, 7.715, 23.5], [1.808, 5.965, 22.413], [8.497, 9.471, 23.937], [2.774, 5.936, 18.655], [0.435, 5.972, 23.884], [7.06, 2.471, 22.416], [6.541, 4.609, 18.045], [6.744, 0.387, 18.208], [1.601, 9.599, 20.22], [7.698, 8.155, 13.978], [6.886, 5.978, 20.227], [4.353, 9.304, 19.737], [9.572, 9.522, 20.134], [4.086, 4.013, 18.519], [8.497, 2.47, 23.944], [5.684, 5.969, 23.877], [0.436, 2.467, 23.887], [2.925, 4.216, 22.128], [2.616, 6.166, 16.427], [0.491, 5.74, 15.337], [5.218, 5.804, 15.831], [4.043, 7.1, 16.096], [3.47, 2.502, 12.315], [6.104, 8.707, 12.039], [4.408, 7.032, 18.03], [6.58, 0.785, 14.815], [2.309, 9.408, 14.519], [8.017, 2.487, 18.046], [7.857, 1.886, 13.189], [1.55, 0.715, 18.026], [8.668, 8.027, 15.342], [8.996, 6.892, 12.052], [3.459, 8.973, 16.662], [8.315, 9.242, 11.304], [9.42, 0.511, 18.133], [1.835, 7.784, 18.485], [8.23, 9.29, 16.379]]}, "structure_after_r2SCAN": {"cell_angstrom": [10.5, 10.5, 29.0], "elements": "Si Si O O O O O Si O O Si O O O Si O O O Si O O Si Si O O O O Si O O O O Si O Si O Si O Si O O O O O Si O Si Si Si O O Si Si O O O O O O Si O O O O O Si O Si Si O Si O O O O Hf O Hf Hf Hf O O O O O O Hf Hf Hf O O O Hf Hf Hf O O O O O Hf O O O O Hf Hf O O Hf O Hf O O O Hf Hf O O O Hf Hf O O Hf O Hf Hf O Hf O Hf O O O O O O O O O O O O O Sr O V O Sr O Sr Sr Sr O O V Sr O O O O O", "tags": "0001110101000000110010010001101100011110110111111000000001011011000101102221221221121121121221121121222211112222121212121211112221221111111122221111111111111111111", "positions_angstrom": [[7.484, 8.54, 6.02], [7.099, 0.85, 6.009], [1.597, 6.34, 5.678], [5.221, 0.737, 11.823], [6.605, 6.68, 11.445], [6.959, 2.389, 10.716], [4.735, 9.194, 8.687], [1.576, 9.271, 11.239], [6.748, 2.186, 5.142], [0.41, 10.493, 11.224], [2.865, 2.581, 6.145], [6.34, 3.605, 7.253], [8.898, 7.745, 6.067], [1.711, 3.65, 5.708], [1.023, 4.974, 6.319], [5.766, 0.5, 6.908], [2.944, 5.432, 12.286], [7.902, 4.467, 11.815], [5.43, 6.338, 5.784], [4.28, 2.982, 5.505], [5.302, 4.404, 11.988], [6.027, 9.98, 8.159], [9.657, 0.68, 7.839], [9.607, 2.557, 11.184], [5.428, 6.012, 7.399], [2.886, 7.628, 7.635], [1.308, 4.886, 7.921], [3.746, 4.182, 11.632], [1.468, 6.209, 10.301], [9.919, 5.189, 6.128], [6.493, 0.238, 9.5], [0.474, 5.958, 12.89], [6.574, 5.019, 8.036], [10.076, 2.051, 8.633], [5.82, 3.424, 5.712], [1.604, 2.64, 9.985], [5.769, 1.376, 10.401], [4.005, 0.961, 14.096], [1.674, 6.41, 11.926], [6.456, 7.503, 5.354], [4.36, 1.811, 9.729], [10.11, 4.567, 9.68], [7.07, 8.876, 7.568], [1.988, 8.01, 12.316], [6.524, 5.122, 11.193], [6.43, 4.822, 9.599], [8.12, 2.804, 11.834], [3.744, 1.129, 12.538], [9.662, 9.62, 10.523], [3.097, 2.569, 7.744], [2.08, 8.963, 5.549], [1.762, 10.338, 6.379], [2.645, 7.499, 6.03], [8.332, 1.097, 7.029], [2.472, 10.2, 7.823], [7.482, 9.965, 5.208], [10.321, 6.966, 8.078], [2.602, 8.906, 10.032], [4.007, 6.961, 5.341], [0.552, 5.767, 9.048], [2.687, 10.454, 12.094], [2.395, 1.121, 5.624], [9.446, 10.06, 8.967], [3.57, 4.204, 10.007], [0.201, 0.15, 6.708], [9.241, 6.435, 6.957], [7.943, 5.784, 7.648], [10.494, 2.955, 9.889], [3.154, 8.936, 8.557], [0.127, 8.288, 10.654], [3.097, 2.798, 9.33], [5.884, 4.93, 5.056], [5.84, 4.906, 21.603], [5.842, 8.406, 21.596], [8.368, 1.412, 21.797], [0.561, 8.605, 19.534], [8.365, 8.411, 21.794], [4.584, 1.406, 23.18], [5.802, 1.252, 19.424], [9.833, 4.908, 23.192], [3.114, 8.403, 21.787], [7.052, 10.106, 19.973], [4.361, 6.641, 19.91], [0.593, 1.419, 21.598], [3.517, 3.65, 15.989], [9.575, 8.194, 18.304], [4.585, 4.904, 23.185], [0.343, 1.42, 19.359], [3.079, 10.356, 18.111], [5.874, 3.158, 23.56], [9.782, 3.098, 19.643], [0.589, 4.906, 21.609], [9.834, 8.409, 23.181], [8.152, 6.771, 17.84], [0.436, 4.714, 19.506], [3.434, 3.152, 23.614], [8.75, 6.873, 15.924], [4.187, 1.783, 18.361], [0.625, 10.161, 23.543], [6.524, 3.354, 15.841], [2.002, 10.157, 22.076], [0.591, 8.405, 21.598], [3.118, 1.409, 21.789], [3.435, 10.154, 23.601], [7.026, 8.473, 17.957], [2.82, 3.16, 17.738], [5.739, 5.084, 19.536], [1.867, 3.168, 19.819], [8.684, 6.664, 23.613], [9.837, 1.41, 23.183], [5.844, 1.416, 21.601], [1.998, 3.156, 22.088], [1.642, 4.944, 17.816], [5.873, 10.157, 23.547], [9.467, 5.386, 18.358], [7.25, 6.659, 22.085], [5.252, 4.661, 16.254], [8.365, 4.909, 21.806], [1.488, 6.633, 19.906], [3.435, 6.659, 23.611], [5.671, 8.322, 19.426], [7.252, 10.161, 22.084], [4.3, 8.401, 14.245], [10.503, 8.491, 14.7], [8.389, 10.121, 18.215], [6.564, 3.186, 19.813], [4.582, 8.404, 23.175], [1.997, 6.653, 22.088], [8.686, 10.16, 23.612], [2.972, 6.617, 18.333], [0.624, 6.661, 23.559], [7.25, 3.16, 22.09], [6.701, 5.265, 17.741], [6.916, 1.041, 17.838], [1.808, 10.286, 19.9], [7.848, 8.391, 13.8], [7.071, 6.652, 19.912], [4.554, 10.005, 19.422], [9.777, 10.207, 19.8], [4.24, 4.685, 18.216], [8.686, 3.159, 23.619], [5.873, 6.658, 23.552], [0.626, 3.156, 23.562], [3.114, 4.905, 21.803], [2.841, 6.865, 16.099], [0.668, 6.098, 15.256], [5.476, 6.526, 15.544], [4.284, 7.798, 15.789], [3.348, 2.692, 12.19], [6.042, 8.833, 12.032], [4.621, 7.677, 17.746], [6.394, 1.226, 14.805], [2.2, 9.795, 14.413], [8.21, 3.162, 17.668], [7.878, 2.1, 13.216], [1.739, 1.39, 17.694], [8.852, 8.482, 15.113], [8.965, 6.944, 11.944], [3.713, 9.611, 16.408], [8.297, 9.314, 11.263], [9.606, 1.183, 17.788], [2.026, 8.471, 18.159], [8.399, 9.812, 16.084]]}, "run_times": ["melt and quench of 2 cells with the learned potential PET-MAD, 64 runs (163 atoms): 2,560 to 5,248 s each on 4 vCPUs (AMD EPYC, Intel Xeon).", "r²SCAN relaxation, 128 runs (163 atoms): 107 to 1,574 s each on 16 vCPUs (AMD EPYC, Intel Xeon).", "HSE06 single point, 4 runs (163 atoms): 439 to 1,027 s each on 16 vCPUs (AMD EPYC, Intel Xeon)."]}